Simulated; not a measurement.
{"formula": "Ca2BiVO6", "space_group": "Cmc2_1", "property": "elastic stiffness", "method": {"name": "r²SCAN, from the stresses under strains of about 1% with the atoms relaxed, at 0 K", "program": "dft", "known_error": "In our tests of r²SCAN on semiconductors and insulators without moments, the bulk modulus was typically 6% from the measured one (167 crystals), and the shear modulus 4%, mostly too high (57)."}, "notes": ["The constants are the independent ones, in Voigt's notation, with x along a and y in the plane of a and b.", "The first three moduli are a polycrystal's, as Hill's means of Reuss's and Voigt's bounds, and they give the sound speeds and the Debye temperature. The hydrostatic bulk modulus is a single crystal's, in the limit of zero pressure. The minimum conductivity is Cahill's estimate of what vibrations alone would carry in the same solid fully disordered, at high temperature, and isn't the crystal's.", "An elastically stable crystal can still have unstable vibrations.", "The values leave out spin–orbit coupling."], "structure": {"cell": {"a": 8.877, "b": 11.937, "c": 5.545}, "sites": [["Ca", "8b", 0.1965, 0.1064, 0], ["Bi", "4a", 0, 0.4099, 0.0139], ["V", "4a", 0, 0.1836, 0.4523], ["O", "4a", 0, 0.0534, 0.3216], ["O", "4a", 0, 0.1825, 0.7621], ["O", "8b", 0.1525, 0.496, 0.7532], ["O", "8b", 0.1559, 0.2475, 0.3343]], "relaxed_in": "r²SCAN", "starting_structure": "a calculated one from the Materials Project"}, "values": {"bulk_modulus_GPa": 68.8, "shear_modulus_GPa": 31.7, "young_modulus_GPa": 82.4, "poisson_ratio": 0.3, "elastically_stable": true, "elastic_constants_GPa": {"C11": 139, "C12": 26.4, "C13": 52.6, "C22": 85.3, "C23": 47.8, "C33": 188, "C44": 34.9, "C55": 33.4, "C66": 13.6}, "density_g_per_cm3": 4.93, "hydrostatic_bulk_modulus_GPa": 63.5, "bulk_modulus_bounds_GPa": [63.5, 74.1], "shear_modulus_bounds_GPa": [27.9, 35.5], "universal_anisotropy_index": 1.5, "bulk_over_shear_modulus": 2.17, "young_moduli_along_x_y_z_GPa": [122, 71.8, 151], "linear_compressibilities_along_x_y_z_per_TPa": [4.8, 9.34, 1.6], "longitudinal_sound_speed_km_per_s": 4.75, "transverse_sound_speed_km_per_s": 2.54, "mean_sound_speed_km_per_s": 2.83, "debye_temperature_K": 344, "minimum_lattice_thermal_conductivity_W_per_m_K": 0.91}, "ground_state": {"method": "r²SCAN", "program": "dft", "energy_above_hull_meV_per_atom": 0, "magnetic_order": "none"}, "notes_on_the_results": {"notes": ["The remaining notes are on the crystal's structure and ground state.", "Without spin–orbit coupling, a wide gap in r²SCAN of an oxide of Bi is typically within about 10% of the measured edge of absorption."]}, "run_times": {"this_property": ["r²SCAN relaxation in a fixed cell for the elastic constants, 7 runs (20 atoms, 72 k-points): from 21 s (4 steps) to 32 s (6 steps) on 16 vCPUs (AMD EPYC), summing to 3.4 min."]}}